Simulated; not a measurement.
{"material": "amorphous As₂₀Ge₁₆Te₃₅Se₂₉", "family": "selector and phase-change alloys", "design": {"base": "Te", "second": "Se", "second_percent": 29, "third": "Ge", "third_percent": 16, "fourth": "As", "fourth_percent": 20}, "nominal_atomic_percent": {"As": 20.0, "Ge": 16.0, "Se": 29.0, "Te": 35.0}, "method": "One cell of this glass, which learned potentials quenched from the melt and DFT then relaxed. One cell's values scatter about the glass's. The melts were cooled under a load, which was chosen to bring six trial glasses near their measured densities. So fast a quench leaves more disorder than a real glass has, and the composition may really crystallise or unmix. VASP then calculated the cells in r²SCAN+rVV10 at one k-point, without spin. A cell counts as relaxed if no force is over 0.15 eV/Å. A learned potential proposes how the ions follow a strain or a field, and directions in which it slides are pinned. That can leave one cell's modulus a fifth too high. The moduli are Voigt's averages, an upper bound. Neighbours are counted within 0.4 Å of the sum of their covalent radii but not across four-membered rings, and their means are over the atoms. The mean bond length averages each kind of bond's median. The formation energy is from the elements' crystals and molecules, whose runs had their own cutoff and k-meshes, with no correction. The electrons' responses are plain r²SCAN's. The spectrum is of independent electrons on a finer mesh, with the empty bands raised by HSE06's shift. Tauc's line is fitted where α is 100,000 to 400,000 per cm. The index is at 1550 nm, from that spectrum alone. The index leaves out the defects' absorption, below the Tauc gap or under 0.25 eV in r²SCAN. A nearly gapless cell's index can be a fifth from the others'.", "check_against_measurements": {"summary": "Against measurements on chalcogenide films and glasses, this method's mean error, and its root-mean-square error in a change, were: density 3% low and 4% (32 cases, and 1 with no value); Young's modulus 14% low and 20% (32 cases); index 7% high and 11% (18 cases); dielectric constant κ 4% high and 24% (8 cases, and 2 with no value); Tauc gap 22% low and 29% (27 cases). Over amorphous materials of all sorts, they were 1% high and 2% for 50 bond lengths, and 1% high and 13% for 53 coordination numbers. Between like materials the Tauc gap did no better than predicting no change. There were too few cases to judge dielectric constant κ. No formation energy or thermal conductivity was compared.", "properties": {"density": {"bar": "met", "least_change_taken_as_resolved": "10%"}, "Young's modulus": {"bar": "missed, with an error in a change of 20%, against a bar of 13% and 44% for predicting no change", "least_change_taken_as_resolved": "22%"}, "refractive index": {"bar": "missed, with an error in a change of 11%, against a bar of 3.5% and 22% for predicting no change", "least_change_taken_as_resolved": "13%"}, "mean bond length": {"bar": "missed, with an error in a change of 2.7% among films, against a bar of 2% and 22% for predicting no change", "least_change_taken_as_resolved": "4%"}, "mean coordination number": {"bar": "missed, with an error in a change of 13% (15% among films), against a bar of 10% and 69% for predicting no change", "least_change_taken_as_resolved": "17%"}}, "failed": {"Tauc gap, between like materials": "an error in a change of 29%, against a bar of 9% and 24% for predicting no change"}}, "atoms_in_the_cell": {"As": 20, "Ge": 16, "Se": 29, "Te": 35}, "density_g_per_cm3": 5.015, "youngs_modulus_gpa": 21.73, "mean_coordination": 2.56, "mean_bond_length_angstrom": 2.549, "formation_energy_ev_per_atom": -0.001, "static_dielectric_constant": 20.127, "refractive_index": 3.668, "tauc_gap_ev": 0.834, "bulk_modulus_gpa": 15.447, "shear_modulus_gpa": 8.585, "electronic_dielectric_constant": 11.573, "hse06_gap_between_levels_at_gamma_ev": 0.871, "failures": [], "structure_from_the_learned_potential": {"cubic_cell_side_angstrom": 14.562, "positions_angstrom": {"As": [[7.582, 3.613, 10.298], [3.927, 7.154, 1.622], [4.857, 13.202, 4.935], [4.606, 8.237, 10.279], [1.68, 1.831, 3.601], [0.093, 11.72, 7.256], [11.519, 11.308, 14.195], [7.566, 11.125, 14.538], [1.625, 0.026, 0.091], [4.322, 4.806, 8.534], [0.984, 9.965, 0.361], [2.367, 5.237, 1.424], [7.142, 10.928, 7.453], [4.224, 2.542, 12.169], [4.698, 10.32, 7.194], [9.134, 5.358, 5.602], [5.372, 1.406, 8.053], [10.339, 12.301, 12.241], [12.362, 11.245, 8.162], [9.074, 13.29, 4.451]], "Ge": [[14.064, 8.874, 11.623], [10.938, 7.39, 12.822], [7.055, 12.141, 5.3], [11.86, 8.804, 5.744], [12.827, 3.272, 3.293], [9.939, 2.125, 5.227], [11.261, 0.035, 12.372], [10.311, 3.12, 12.816], [13.565, 14.451, 9.521], [10.026, 6.251, 3.461], [13.153, 5.778, 0.442], [1.204, 5.677, 3.562], [13.44, 7.657, 8.178], [7.362, 6.697, 9.463], [0.897, 5.449, 10.43], [2.778, 2.167, 14.119]], "Se": [[7.054, 3.118, 7.929], [3.909, 10.369, 9.481], [14.017, 4.593, 4.868], [5.991, 5.446, 10.954], [11.409, 11.148, 5.931], [8.587, 4.63, 13.232], [8.184, 12.943, 13.069], [9.229, 5.214, 9.532], [2.728, 6.575, 9.227], [11.253, 4.594, 1.996], [13.641, 5.435, 8.892], [9.098, 0.204, 6.35], [3.11, 11.123, 0.808], [11.907, 7.909, 0.341], [13.88, 1.996, 8.569], [13.627, 14.531, 11.934], [3.718, 12.522, 6.929], [11.64, 1.268, 3.82], [0.838, 12.976, 9.129], [0.307, 9.113, 9.396], [11.052, 7.808, 7.748], [11.747, 8.798, 11.109], [14.162, 8.256, 6.015], [14.44, 2.133, 1.975], [11.562, 13.434, 8.743], [11.166, 8.362, 3.544], [0.238, 7.652, 2.644], [0.953, 3.599, 13.595], [6.918, 10.274, 3.806]], "Te": [[7.979, 3.474, 4.166], [7.763, 0.019, 2.494], [12.849, 13.213, 0.877], [3.111, 4.053, 6.324], [14.063, 11.16, 2.26], [0.878, 0.982, 6.021], [6.303, 1.301, 13.133], [5.046, 6.465, 13.887], [4.163, 8.954, 12.717], [7.889, 8.902, 5.886], [5.455, 13.5, 11.085], [5.197, 1.175, 5.41], [3.152, 0.56, 10.798], [0.548, 2.873, 11.082], [13.833, 13.442, 5.421], [5.712, 6.465, 3.461], [5.888, 6.658, 7.276], [2.467, 14.129, 2.531], [3.947, 3.157, 1.707], [2.878, 6.722, 5.277], [2.009, 9.311, 3.527], [8.069, 9.076, 10.316], [10.183, 1.692, 10.63], [8.059, 6.792, 1.812], [3.217, 12.864, 13.463], [0.291, 11.096, 12.666], [12.148, 4.979, 12.477], [10.885, 1.352, 0.049], [8.424, 8.194, 12.885], [9.669, 10.994, 1.474], [6.716, 3.639, 0.2], [0.66, 6.802, 12.703], [11.068, 3.923, 6.676], [6.973, 13.995, 8.781], [6.06, 12.588, 1.69]]}}, "structure_relaxed_by_dft": {"cubic_cell_side_angstrom": 14.609, "positions_angstrom": {"As": [[7.868, 3.874, 10.483], [3.822, 7.013, 1.641], [4.854, 13.449, 5.038], [4.595, 8.338, 10.361], [1.73, 1.684, 3.576], [0.031, 11.757, 7.227], [11.403, 11.281, 14.489], [7.442, 11.55, 14.564], [1.606, 14.44, 14.513], [4.468, 4.885, 8.6], [0.741, 9.923, 0.415], [2.337, 5.011, 1.398], [7.231, 10.92, 7.33], [4.075, 2.566, 12.033], [4.8, 10.256, 7.111], [9.28, 5.475, 5.675], [5.757, 1.42, 8.468], [10.356, 12.396, 12.467], [12.374, 11.198, 8.157], [9.089, 13.348, 4.392]], "Ge": [[14.108, 8.889, 11.636], [10.964, 7.433, 12.767], [7.015, 12.245, 5.247], [11.992, 8.87, 5.622], [12.877, 3.247, 3.36], [9.987, 2.113, 5.356], [11.448, 0.035, 12.513], [10.323, 3.11, 12.995], [13.494, 14.519, 9.432], [10.167, 6.255, 3.491], [13.327, 5.723, 0.057], [1.222, 5.416, 3.588], [13.566, 7.698, 8.115], [7.453, 6.939, 9.487], [0.987, 5.423, 10.444], [2.728, 2.015, 14.035]], "Se": [[7.396, 3.159, 8.165], [3.994, 10.431, 9.413], [14.116, 4.411, 5.016], [6.175, 5.614, 11.016], [11.405, 11.178, 5.889], [8.741, 4.762, 13.482], [8.416, 13.436, 13.429], [9.402, 5.563, 9.629], [2.841, 6.648, 9.263], [11.407, 4.643, 2.049], [13.868, 5.475, 8.782], [9.098, 0.151, 6.384], [2.969, 10.956, 0.79], [12.041, 7.856, 0.188], [13.56, 2.008, 8.518], [13.747, 0.039, 11.856], [3.644, 12.372, 6.805], [11.647, 1.275, 3.887], [0.784, 13.117, 9.026], [0.333, 9.171, 9.417], [11.186, 7.713, 7.553], [11.826, 8.754, 10.994], [14.323, 8.416, 5.98], [14.441, 2.053, 2.031], [11.511, 13.288, 8.938], [11.313, 8.392, 3.435], [0.14, 7.274, 2.52], [0.794, 3.368, 13.609], [6.565, 10.369, 3.782]], "Te": [[8.052, 3.534, 4.36], [7.827, 0.187, 2.542], [12.741, 13.206, 1.025], [3.158, 4.133, 6.437], [14.157, 11.181, 2.44], [1.137, 0.658, 5.905], [6.317, 1.639, 13.033], [5.032, 6.624, 13.961], [3.958, 9.12, 12.734], [7.863, 8.98, 5.566], [5.714, 13.608, 11.322], [5.244, 1.269, 5.878], [3.312, 0.36, 10.782], [0.424, 2.868, 11.039], [13.702, 13.48, 5.45], [5.624, 6.46, 3.505], [5.991, 6.691, 7.281], [2.314, 14.021, 2.415], [3.97, 2.954, 1.584], [2.883, 6.669, 5.221], [1.71, 9.155, 3.291], [8.132, 9.319, 10.413], [10.015, 1.543, 10.909], [8.1, 6.934, 1.997], [3.253, 12.646, 13.449], [14.506, 11.145, 12.828], [12.034, 5.007, 12.236], [11.195, 1.416, 0.136], [8.496, 8.342, 12.932], [9.395, 11.0, 1.583], [6.64, 3.878, 0.221], [0.702, 6.814, 12.745], [11.121, 3.936, 6.801], [7.153, 13.828, 8.914], [5.93, 13.089, 1.549]]}}, "run_times": ["melt and quench on a learned NEP in LAMMPS, and an anneal on PET-MAD-S 1.6, 6 runs (100 atoms): 865 to 909 s each on 4 vCPUs (AMD EPYC).", "r²SCAN+rVV10 relaxation in VASP, 6 runs (100 atoms): 385 to 2,395 s each on 16 vCPUs (AMD EPYC, Intel Xeon).", "r²SCAN response to a field in VASP, 4 runs (100 atoms): 1,505 to 2,871 s each on 16 vCPUs (AMD EPYC, Intel Xeon).", "r²SCAN+rVV10 force constants in VASP, 4 runs (100 atoms): 593 to 623 s each on 16 vCPUs (AMD EPYC, Intel Xeon).", "r²SCAN+rVV10 elastic constants in VASP, 6 runs (100 atoms): 704 to 1,645 s each on 16 vCPUs (AMD EPYC, Intel Xeon).", "HSE06 levels in VASP, 4 runs (100 atoms): 209 to 255 s each on 16 vCPUs (AMD EPYC, Intel Xeon).", "r²SCAN optical spectrum in VASP, 4 runs (100 atoms): 601 to 1,077 s each on 16 vCPUs (AMD EPYC)."]}